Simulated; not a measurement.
{"formula": "Pd3P2S8", "space_group": "P-3m1", "property": "point defect", "of": {"defect": "As on S's site", "site": ["S", "6i", 0.1794, 0.8206, 0.1872]}, "method": {"name": "HSE06 supercell at one k-point, with the atoms held where r²SCAN+rVV10 left them after a search in PBEsol, and corrected for its size", "program": "VASP 6.6.1, with our DFT code for the band gap and the permittivities, and pydefect 0.10.1 for the correction", "known_error": "Only two deep acceptors' levels were checked, which were 0.06 and 0.13 eV deeper than measured."}, "notes": ["Only the nearest neighbours are listed, so longer bonds may be left out.", "In such a compound of Pd, HSE06's gap may be too wide as well as too narrow, and the levels' depths err with it.", "The remaining notes are on the crystal's structure and ground state.", "The gap in r²SCAN+rVV10 is typically 20 to 30% too narrow, by our tests."], "caution": "Some of these results are doubtful; see the notes after them.", "values": {"host_band_gap_eV": 2.6, "stable_charges": [1, 0, -1], "transition_levels": [{"charges": "+1/0", "above_valence_band_eV": 0.56, "below_conduction_band_eV": 2.03}, {"charges": "0/-1", "above_valence_band_eV": 1.03, "below_conduction_band_eV": 1.57}]}, "structure": {"cell": {"a": 6.882, "c": 7.242}, "sites": [["Pd", "3e", 0.5, 0, 0], ["P", "2d", "1/3", "2/3", 0.3333], ["S", "2d", "1/3", "2/3", 0.5972], ["S", "6i", 0.1794, 0.8206, 0.1872]], "relaxed_in": "r²SCAN+rVV10", "starting_structure": "a measured one from the Crystallography Open Database"}, "ground_state": {"method": "r²SCAN+rVV10", "program": "our DFT code", "energy_above_hull_meV_per_atom": 0, "magnetic_order": "none"}, "notes_on_the_results": {"notes": ["Charges from +1 to −1 were calculated, in a supercell of 52 atoms whose images lie 10.0 Å apart. There, at one mean-value k-point, away from Γ, VASP relaxed nine defect structures with PBEsol, and then, with r²SCAN+rVV10, the best at each charge that the defect held. A relaxation stops, often at its first step in the second functional, once it is predicted to gain under 4 meV more in the first or 8 meV in the second, and that gain is counted. One that runs out of steps may have up to 50 meV left. The size correction (after Kumagai and Oba) uses a static permittivity of 6.9 to 8.1 by axis. Of two sites it is on the one that is lowest at a charge of −1, by 1.12 eV in PBEsol. Its other charges were started only there, and on another site its levels may differ.", "VASP then ran HSE06 on four of the defect's structures and on the perfect cell, with the atoms held. Those are the states that were stable in r²SCAN or might become so, and the hybrid hasn't tested any other charge. The valence-band top is the perfect cell's highest level, moved by r²SCAN's step from its k-point to the true top, and the gap of 2.6 eV is HSE06's by our DFT code.", "As the Fermi level rises through the gap, the defect's charge goes from +1 to 0, then −1. (+1/0) lies 0.56 eV above the valence-band top and 2.03 eV below the conduction-band bottom. (0/−1) lies 1.03 eV above the valence-band top and 1.57 eV below the conduction-band bottom.", "Counting from the valence-band top, the study from r²SCAN+rVV10's energies, in the same gap, has (+1/0) at 0.65 eV; (0/−1) at 1.12 eV.", "At a charge of −1, it has 1 P at 2.29 Å and 2 Pd at 2.44 Å, where S had 1 P at 2.12 Å and 2 Pd at 2.35 Å. At a charge of 0, with one unpaired electron and 70% of the atoms' spin on two Pd and one As, it has 1 P at 2.30 Å and 2 Pd at 2.46 Å, where S had 1 P at 2.12 Å and 2 Pd at 2.35 Å, and lies 0.3 Å off the site. At a charge of +1, it has 1 P at 2.31 Å and 2 Pd at 2.51 Å, where S had 1 P at 2.12 Å and 2 Pd at 2.35 Å, and lies 0.5 Å off the site."]}, "run_times": {"this_property": ["Our DFT code, r²SCAN single point, 2 runs (13 atoms): 10 s (48 k-points) and 12 s (144 k-points) on 4 vCPUs (AMD EPYC).", "Our DFT code, r²SCAN single point with band energies, 3 runs (13 atoms): from 9 s (48 k-points, bands at 19 k-points) to 13 s (48 k-points, bands at 40 k-points) on 4 vCPUs (AMD EPYC), summing to 33 s.", "Our DFT code, HSE06 single point (13 atoms, 48 k-points): 34 s on 16 vCPUs (AMD EPYC).", "Our DFT code, r²SCAN DFPT Γ-point phonons, permittivity and Born charges with their ground state (13 atoms, 4×4×4 k-mesh, further k-points of its own for the field's response): 40 s on 16 vCPUs (AMD EPYC).", "pydefect, finite-size charge corrections, 17 runs: 2 to 4 s each on 4 vCPUs, summing to 39 s.", "Its runs, timed or not, include those on the perfect crystal, and the semilocal search for the defect's structures."]}}